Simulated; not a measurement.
{"formula": "Cu2NiAsO6", "space_group": "C2/c", "property": "relaxed structure and formation energy", "method": {"name": "r²SCAN+U (U = 2.4 eV on Ni)", "program": "dft", "known_error": "On oxides and halides with a U in our tests, it missed measured formation enthalpies by 0.03 eV per atom and volumes by 1% on average. Its competing phases and elements may have used any of our builds. Put on one zero, their energies agreed within 0.13 meV per atom in nine of ten, but about one magnetic run in fifty ended in another state."}, "notes": ["A learned potential took the relaxation's first steps, and DFT finished it. No distortion of lower symmetry was looked for, except any that an order of spins or orbitals brings, so the crystal may be unstable against one.", "The hull is built from a list of measured and predicted phases of these elements, in the same method. Most of those were relaxed by a learned potential and then loosely by DFT, which in a few left the potential's cell as it was.", "The energies of the metals with a U, and of O₂, F₂ and Cl₂, each have a shift that is fitted to measured formation enthalpies.", "A label such as O1 counts that element's sites, in the structure's order.", "The formation energy is relative to fcc Cu, Ni's fitted energy, black As (not its usual form) and O₂'s fitted energy.", "Our list of phases has no other structure of this formula, so none was compared.", "r²SCAN binds monovalent Cu in oxides too weakly against divalent Cu and the metal, by about 0.1 eV for each Cu atom in our test against measurement. So it makes Cu₂O unstable against CuO and Cu, though the real one is stable.", "r²SCAN+U can choose the wrong magnetic order, or give one to a crystal that really has none."], "caution": "Some of these results are doubtful; see the notes after them.", "structure": {"cell": {"a": 9.62, "b": 8.372, "c": 4.962, "beta": 83.47}, "sites": [["Cu", "8f", 0.2279, 0.1342, 0.2379], ["Ni", "4e", 0, 0.4203, 0.25], ["As", "4e", 0, 0.7778, 0.25], ["O", "8f", 0.1124, 0.2686, 0.0333], ["O", "8f", 0.1052, 0.4097, 0.5857], ["O", "8f", 0.1208, 0.095, 0.5819]], "relaxed_in": "r²SCAN+U (U = 2.4 eV on Ni)", "before_relaxation": {"source": "a calculated one from the Alexandria database", "space_group": "C2/c", "cell": {"a": 9.596, "b": 8.738, "c": 5.156, "beta": 97.25}, "sites": [["Cu", "8f", 0.1898, 0.0959, 0.297], ["Ni", "4e", 0, 0.4138, 0.25], ["As", "4e", 0, 0.763, 0.25], ["O", "8f", 0.1028, 0.2527, 0.0759], ["O", "8f", 0.1069, 0.4037, 0.6215], ["O", "8f", 0.1232, 0.0959, 0.6384]]}}, "values": {"formation_energy_eV_per_atom": -1.021, "energy_above_hull_meV_per_atom": 109, "band_gap_eV": 0.62, "gap_is_direct": false, "least_direct_gap_eV": 0.74, "density_g_per_cm3": 5.97, "volume_Å3_per_atom": 9.93, "magnetic_order": "antiferromagnetic", "kind_of_order_is_decided_in_this_method": true, "net_moment_μB_per_formula_unit": 0.0, "dimensions_of_bonding": 3, "is_polar": false, "nearest_neighbours_Å": {"As–O": 1.72, "Ni–O": 1.88, "Cu–O": 1.92}, "neighbours": {"Cu": "5 O (4 at 1.92 to 2.09 and 1 at 2.35 Å) [distorted CuO₅ square pyramid; 2 more O at 2.85 to 2.89 Å]", "Ni": "6 O (2 at 1.88, 2 at 1.92 and 2 at 2.05 Å) [NiO₆ octahedron, angles 79 to 97°]", "As": "6 O (2 at 1.72, 2 at 1.91 and 2 at 1.99 Å)", "O1": "1 As at 1.91 Å, 1 Ni at 1.92 Å and 2 Cu at 1.95 and 2.09 Å", "O2": "2 Ni at 1.88 and 2.05 Å, 1 Cu at 1.95 Å and 1 As at 1.99 Å", "O3": "1 As at 1.72 Å and 2 Cu at 1.92 and 2.35 Å"}, "shortest_distances_of_other_pairs_Å": {"Ni–Ni": 2.82, "Cu–Cu": 3.05, "Cu–Ni": 3.18}, "lowest_mixture_of_other_formulas": [{"formula": "Ni3(AsO4)2", "space_group": "Cmce", "share_of_atoms": 0.433, "formation_energy_eV_per_atom": -1.414, "structure_is_from": "the Materials Project"}, {"formula": "Cu3O4", "space_group": "P2_1/c", "share_of_atoms": 0.35, "formation_energy_eV_per_atom": -0.753, "structure_is_by_analogy": true}, {"formula": "Cu3(AsO4)2", "space_group": "P2_1/c", "share_of_atoms": 0.217, "formation_energy_eV_per_atom": -1.168, "structure_is_from": "the Materials Project"}], "energy_above_that_mixture_meV_per_atom": 109}, "notes_on_the_results": {"notes": ["The crystal's relaxation moved far from the starting structure.", "Through its 5 O, Cu shares edges with 1 Cu and 1 As, and corners with 2 Cu (Cu–O–Cu 103°), 4 Ni and 3 As. Through its 6 O, Ni shares edges with 2 Ni and 3 As, and corners with 8 Cu. Through its 6 O, As shares edges with 2 Cu and 3 Ni, and corners with 6 Cu.", "Occupations of the d shells' natural orbitals, out of 1 for each spin, with U = 2.4 eV on Ni: Ni, majority 1.00 × 2, 0.99, 0.98, 0.68 and minority 0.99 × 3, 0.34, 0.23.", "The electrons with a U may settle in several states, and this is the lowest that a search found in this cell.", "The band gap is indirect, from Γ to the zone-boundary point k = (0.5, 0.5, 0). The least direct gap lies at the zone-boundary point k = (0.5, 0.5, 0). Here k is in the reciprocal axes of the conventional cell.", "The crystal has moments on Cu, which has no U, and in our tests on such compounds the gap in r²SCAN+U was typically a third of HSE06's."]}, "run_times": {"relaxation_and_ground_state": ["The learned potential PET-OMat, first guess at the structure, which DFT may not use (20 atoms): 12 s on 4 vCPUs (AMD EPYC).", "r²SCAN+U single point, 7 runs (20 atoms): from 18 s (30 k-points, spin-polarised, light settings) to 34 s (48 k-points, spin-polarised) on 4 vCPUs, summing to 3.0 min.", "r²SCAN+U single point, 35 runs (spin-polarised): from 11 s to 42 s (both of those: 20 atoms, 90 k-points, light settings) on 16 vCPUs (AMD EPYC), summing to 12 min.", "r²SCAN+U search for the lowest filling of the orbitals, 3 runs (20 atoms, 12 k-points, spin-polarised, light settings): 26 to 59 s each on 4 vCPUs, summing to 2.1 min.", "r²SCAN+U relaxation, 3 runs (20 atoms, spin-polarised): from 17 s (90 k-points, 2 steps) to 67 s (196 k-points, 13 steps) on 16 vCPUs (AMD EPYC), summing to 2.1 min.", "r²SCAN+U single point with band energies, 3 runs (20 atoms, 192 k-points, spin-polarised): from 42 s (bands at 57 k-points) to 71 s (bands at 217 k-points) on 16 vCPUs (AMD EPYC), summing to 2.6 min.", "Together these used 4.9 vCPU-hours."]}}